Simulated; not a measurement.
{"formula": "BaMgBiF", "space_group": "P4/nmm", "property": "point defect", "of": {"defect": "interstitial H"}, "method": {"name": "HSE06 supercell at one k-point, with the atoms held where r²SCAN+rVV10 left them after a search in PBEsol, and corrected for its size", "program": "VASP 6.6.1, with our DFT code for the band gap and the permittivities, and pydefect 0.10.1 for the correction", "known_error": "Hydrogen's levels were 0.09 eV from measured ones on average in eight semiconductors."}, "notes": ["Charges from +1 to −1 were calculated, in a supercell of 48 atoms whose images lie 10.4 Å apart. There, at one mean-value k-point, away from Γ, VASP relaxed eleven defect structures with PBEsol, and then, with r²SCAN+rVV10, the best at each charge that the defect held. A relaxation stops, often at its first step in the second functional, once it is predicted to gain under 4 meV more in the first or 8 meV in the second, and that gain is counted. One that runs out of steps may have up to 50 meV left. The size correction (after Kumagai and Oba) uses a static permittivity of 14.4 to 15.7 by axis.", "Only its likeliest places were calculated, so a lower one may have been missed. Only the nearest neighbours are listed, so longer bonds may be left out.", "The remaining notes are on the crystal's structure and ground state.", "Without spin–orbit coupling, the gap in r²SCAN+rVV10 of a compound of Pb, Bi or Po can be far wider than the real one, as it is in PbTe and Bi₂Te₃.", "With spin–orbit coupling a gap in r²SCAN+rVV10 is usually too narrow, so it needn't be nearer the real one than the gap without."], "values": {"host_band_gap_eV": 1.5, "stable_charges": [1, -1], "transition_levels": [{"charges": "+1/-1", "above_valence_band_eV": 0.44, "below_conduction_band_eV": 1.06}]}, "structure": {"origin_choice": 2, "cell": {"a": 4.656, "c": 9.748}, "sites": [["Ba", "2c", 0.25, 0.25, 0.3655], ["Mg", "2a", 0.75, 0.25, 0], ["Bi", "2c", 0.25, 0.25, 0.8156], ["F", "2b", 0.75, 0.25, 0.5]], "relaxed_in": "r²SCAN+rVV10", "starting_structure": "a calculated one, made by putting other elements into a structure from the Materials Project or the Crystallography Open Database and relaxing it with the learned potential PET-OMat"}, "ground_state": {"method": "r²SCAN+rVV10", "program": "our DFT code", "energy_above_hull_meV_per_atom": 0, "magnetic_order": "none"}, "notes_on_the_results": {"notes": ["VASP then ran HSE06 on four of the defect's structures and on the perfect cell, with the atoms held. Those are the states that were stable in r²SCAN or might become so, and the hybrid hasn't tested any other charge. The valence-band top is the perfect cell's highest level, moved by r²SCAN's step from its k-point to the true top, and the gap of 1.5 eV is HSE06's by our DFT code. These values leave out spin–orbit coupling, which narrows the ground state's gap by 0.56 eV.", "As the Fermi level rises through the gap, the defect's charge goes from +1 to −1. (+1/−1) lies 0.44 eV above the valence-band top and 1.06 eV below the conduction-band bottom. It takes more than one electron at once (negative U), and there the charge 0 lies 0.24 eV higher.", "Counting from the valence-band top, the study from r²SCAN+rVV10's energies, in the same gap, has (+1/−1) at 0.41 eV.", "At a charge of +1, it has 1 Bi at 1.84 Å. At a charge of −1, it has 4 Mg at 2.31 to 2.36 Å and 1 Ba at 2.50 Å."]}, "run_times": {"this_property": ["Our DFT code, r²SCAN single point, 2 runs (8 atoms): 9 s (75 k-points) and 16 s (192 k-points) on 4 vCPUs (AMD EPYC).", "Our DFT code, r²SCAN single point with band energies, 2 runs (8 atoms, 75 k-points): 7 s (bands at 3 k-points) and 25 s (bands at 58 k-points) on 4 vCPUs (AMD EPYC).", "Our DFT code, HSE06 single point (8 atoms, 64 k-points): 24 s on 16 vCPUs (AMD EPYC).", "Our DFT code, r²SCAN single point with band energies (8 atoms, 147 k-points, bands at 4 k-points): 11 s on 4 vCPUs (AMD EPYC).", "Our DFT code, r²SCAN DFPT Γ-point phonons, permittivity and Born charges with their ground state (8 atoms, 100 k-points, 500-point k-mesh for the density and further k-points of its own for the field's response): 59 s on 16 vCPUs (AMD EPYC).", "pydefect, finite-size charge corrections, 16 runs: 2 to 4 s each on 4 vCPUs, summing to 36 s.", "Its runs, timed or not, include those on the perfect crystal, and the semilocal search for the defect's structures."]}}